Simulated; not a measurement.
{"step": "HBr* → Br* + H*", "face": "C49-TiSi₂(021)", "about": "Part of a network of reactions for the thermal atomic layer deposition of TiSi2 on itself. The slab was cut from the crystal at rev-vdW-DF2's lattice (a = 3.537, b = 13.585, c = 3.572 Å), and is 8.6 Å thick, with its lowest 56% of atoms held and Si outermost. In rev-vdW-DF2 it had the lowest surface energy, by only 0.1%, of 34 endings of 9 low-index faces that aren't polar, each in its smallest cell, at chemical potentials midway between those of the film's equilibria with its two neighbouring solids. In rev-vdW-DF2's tests of this slab with Cl, CO and an adatom, a finer k-mesh than the energies' moved an energy of adsorption by up to 0.010 eV (0.7%), a wider cell (where the site was the same) by 0.01 eV (0.8%), and more held layers by 0.04 eV (3.3%), where the percentages are of those energies' mean size. By rev-vdW-DF2's static energies this ending would take up more Si even at the film's Si-poor limit, so a lone fragment here binds to a face that would probably be partly covered. The solid TiSi2 of a cycle's reactions is the usual form, against which this one's static energy is -0.015 eV an atom in rev-vdW-DF2. The film is taken to be this form of the crystal, though it may grow in another, or be amorphous.", "method": "Plane-wave PAW DFT in our DFT code. rev-vdW-DF2 made the structures and vibrations, from starts that learned potentials proposed, and r²SCAN+rVV10, optB88-vdW and RPBE are single points on those structures. optB88-vdW is close kin to rev-vdW-DF2, so their agreement shows little, and RPBE has no dispersion, so it binds large fragments too weakly. A star marks what is adsorbed. Each fragment is alone in its cell on a clean face, where a film that grows is crowded and rough. Energies are electronic, with no zero-point energy unless they say so. The slab is Ti30Si60, with its lowest 50 atoms held, in a cell of 1.36 nm² by 25 Å, with a dipole correction. Its k-mesh is 2×2 shifted for structures and 3×3 for energies, which are extrapolated from a Gaussian smearing of 0.2 eV. Each energy had a search for lower electronic states. rev-vdW-DF2's also tested for a magnet, and the other methods have spin only where it found one. Wavenumbers are with the slab held still, so by the reduced mass the stretch of a bond to one of its atoms is too low, by up to about half where that atom is much the lighter. Reactants and products are each at their lowest found, and apart, from runs that aren't among those timed here. Free molecules and solids were relaxed in rev-vdW-DF2 too, in cells and meshes of their own, and each method has one cutoff for them and the slab. Atoms count as bonded within 1.22 times the sum of their covalent radii plus 0.1 Å, and hollows of different stacking aren't told apart.", "search": "The learned potential PET-MAD began 18 scans and 40 guesses with the bonds half made, and refined the lowest, which it also tried at 24 other places. Another learned potential climbed from 32 copies of the lowest tops. DFT tried 4 of the lowest paths, and a lower one may exist. Moves between sites and conformers are taken to be faster than the step. One calculator jumped between all these structures, which is the likely cause of any warning on its trajectory's energy.", "known_errors": ["Against 15 barriers of small molecules on Ru, Rh, Ir and NiAl, derived from measurements (three are those of functionals that match molecular beams, one of them RPBE), the mean absolute error was 0.41 eV (46% of the mean size) in rev-vdW-DF2, 0.50 (55%) in r²SCAN+rVV10, 0.35 (39%) in optB88-vdW and 0.16 (18%) in RPBE. On average rev-vdW-DF2 put the 7 from the gas 0.56 eV (77%) too low, the 5 splittings on the surface 0.29 eV (31%) too low and the 3 recombinations 0.28 eV (22%) too high. In rev-vdW-DF2, 29 differences between them of over 0.2 eV (0.87 on average) were 58% off, and 86% had the right sign. So rev-vdW-DF2 missed our pass mark (0.2 eV and 25%, with differences under 50% off and 85% right in sign). RPBE met it. Trends between faces are barely tested. No measured case had a halogen, a precursor or a large ligand, or was on Mo or a silicide.", "A random 162 steps were searched again on PET-MAD alone, about three times as hard and from another seed. In rev-vdW-DF2 its top was over 0.1 eV lower (about 14% of a typical barrier) in 24, and that much higher in 11. Only 10 of the lower ones were converged saddles that lead to the products, and those were at most 0.5 eV lower.", "As a test of the program alone, VASP made r²SCAN+rVV10 single points on the same structures for 1099 steps of smaller fragments without spin. Its barriers differed from our DFT code's by a mean 0.004 eV (0.6% of their mean size), and by at most 0.03."], "outcome": "The top is a saddle that was converged on DFT's forces, with a negative curvature along its mode. DFT relaxations from its two sides gave the structures before and after it. Those could stop at 0.05 eV/Å, so either may be a shelf and no true minimum.", "top_above_the_reactants_eV": {"rev-vdW-DF2": 0.02, "r²SCAN+rVV10": 0.02, "optB88-vdW": 0.04, "RPBE": 0.08, "range": "0.06 eV, of values near zero (0.02 eV without RPBE)"}, "top_above_the_free_molecule_eV": {"rev-vdW-DF2": -0.24, "r²SCAN+rVV10": -0.25, "optB88-vdW": -0.26, "RPBE": 0.1, "range": "0.36 eV, 169% of their mean size (0.02 eV without RPBE)", "signs": "differ, but only by RPBE's"}, "reaction_energy_eV": {"rev-vdW-DF2": -1.75, "r²SCAN+rVV10": -1.96, "optB88-vdW": -1.71, "RPBE": -1.42, "range": "0.54 eV, 32% of their mean size (0.25 eV without RPBE)", "signs": "agree"}, "rates": {"about": "By transition-state theory, at kT/h over the highest in free energy of the top and the two sides, with no tunnelling, diffusion or count of equivalent paths. Where two fragments meet, a constant is per site, and is to be multiplied by both coverages. The adsorbate's atoms vibrate harmonically on a rigid slab, with imaginary modes and those under 50 cm⁻¹ raised to that, which understates the entropy of what is loosely bound.", "°C": [200, 300, 400], "forward": {"rev-vdW-DF2_zero_point_change_to_the_top_eV": -0.05, "rev-vdW-DF2_prefactor_over_the_top_at_300_°C_per_s": "9.3e+11", "log10_rate_constant_per_s": {"rev-vdW-DF2": [12.3, 12.2, 12.2], "r²SCAN+rVV10": [12.4, 12.3, 12.3], "optB88-vdW": [12.1, 12.1, 12.1], "RPBE": [11.6, 11.7, 11.7], "range": [0.8, 0.6, 0.6], "range_without_RPBE": [0.3, 0.2, 0.2]}}, "backward": {"rev-vdW-DF2_zero_point_change_to_the_top_eV": -0.08, "rev-vdW-DF2_prefactor_over_the_top_at_300_°C_per_s": "9.7e+12", "log10_rate_constant_per_s": {"rev-vdW-DF2": [-5.2, -2.0, 0.3], "r²SCAN+rVV10": [-7.3, -3.7, -1.2], "optB88-vdW": [-4.9, -1.7, 0.5], "RPBE": [-2.3, 0.4, 2.3], "range": [5.0, 4.1, 3.5], "range_without_RPBE": [2.4, 2.0, 1.7]}}, "from_the_gas": {"about": "Of an ideal gas that is trapped at every collision, and then either leaves or takes this step, on 15 sites a nm².", "collisions_per_site_and_s_at_10_Pa": [9000.0, 8200.0, 7500.0], "log10_chance_per_collision": {"rev-vdW-DF2": [-0.2, -0.4, -0.5], "r²SCAN+rVV10": [-0.1, -0.3, -0.5], "optB88-vdW": [-0.1, -0.3, -0.4], "RPBE": [-3.3, -3.1, -2.9], "range": [3.2, 2.8, 2.5], "range_without_RPBE": [0.1, 0.1, 0.1]}}}, "in_rev-vdW-DF2": {"apart": {"HBr*": "no bond to the slab", "Br*": "Br to 1 Si and 1 Ti", "H*": "H to 1 Si"}, "along_the_path": {"before": {"eV_against_the_top_on_the_structures_mesh": -0.03, "parting_Br1–H2_Å": 1.48, "bonded": "no bond to the slab"}, "top": {"eV_against_the_top_on_the_structures_mesh": 0.0, "parting_Br1–H2_Å": 1.61, "bonded": "no bond to the slab"}, "after": {"eV_against_the_top_on_the_structures_mesh": -1.25, "parting_Br1–H2_Å": 4.25, "bonded": "Br to 1 Si; H to 1 Si"}}, "at_the_top": {"bonds_to_the_slab_Å": "none, and the nearest contact is 1.93 Å", "own_bonds_Å": {"Br1–H2": 1.61}, "bader_charge_e": -0.2, "bader_charges_e": {"Br1": -0.28, "H2": 0.08}, "work_function_eV": {"clean": 4.95, "with_it": 5.13}, "largest_move_of_a_slab_atom_Å": 0.03, "wavenumbers_cm-1": "107i 18 58 490 573 761", "structure_Å": "Br1 0.00 0.00 2.58; H2 0.76 0.87 1.46"}}, "notes": ["No barrier was sought between the gas and its adsorbed state."], "run_times": ["a search for a fragment's poses with the learned potential PET-MAD (92 atoms): 223 s on 16 vCPUs (Intel Xeon).", "a search for a step's saddles with the learned potential PET-MAD (92 atoms): 912 s on 16 vCPUs (AMD EPYC).", "rev-vdW-DF2 search for a saddle and its ends in our DFT code, with the learned potential PET-MAD choosing the steps, 2 runs (92 atoms): 244 to 1,571 s each on 16 vCPUs (Intel Xeon).", "rev-vdW-DF2 relaxation of a slab in our DFT code (90 atoms): 52 s on 16 vCPUs (Intel Xeon).", "rev-vdW-DF2 single point on a slab in our DFT code, with a search for lower electronic states, 3 runs (90 to 92 atoms): 31 to 283 s each on 16 vCPUs (AMD EPYC, Intel Xeon).", "r²SCAN+rVV10 single point on a slab in our DFT code, with a search for lower electronic states, 2 runs (90 to 92 atoms): 119 to 516 s each on 16 vCPUs (AMD EPYC, Intel Xeon).", "optB88-vdW single point on a slab in our DFT code, with a search for lower electronic states, 2 runs (90 to 92 atoms): 33 to 75 s each on 16 vCPUs (AMD EPYC, Intel Xeon).", "RPBE single point on a slab in our DFT code, with a search for lower electronic states, 2 runs (90 to 92 atoms): 44 to 52 s each on 16 vCPUs (AMD EPYC, Intel Xeon).", "searches for saddles and their ends with a learned potential, and not DFT (92 atoms): 15 s on one shared H100.", "rev-vdW-DF2 force constants of an adsorbate by finite differences in our DFT code (92 atoms): 202 s on 16 vCPUs (Intel Xeon)."]}